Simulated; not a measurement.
{"formula": "V3Ni2Rh3", "space_group": "Pmmm", "property": "Bader charges", "method": {"name": "r²SCAN, with Bader's analysis of the density", "program": "our DFT code", "known_error": "In our tests on over 100 crystals, our DFT code's and VASP's mean charges of an element differed by 0.01 e in the median, and by about 0.3 e at most, in perchlorates, where our DFT code's match a calculation with all the electrons."}, "notes": ["Sites are numbered by element in the order of the structure's list, and are given only where an element's atoms differ by 0.05 e or more.", "A Bader charge is not an oxidation state: in a salt it's usually smaller, and in an alloy it also counts how the atoms share the space.", "Our own script averages the atoms' charges, and gives any maximum of the density on a bond between two like atoms of a non-metal or metalloid to those atoms.", "Electrons between the atoms, as in an electride, count as an atom's unless the density has a maximum there."], "caution": "The crystal's structure or ground state is in some doubt; see the notes after the results.", "values": {"mean_charges_e": {"V": 1.01, "Ni": -0.37, "Rh": -0.77}, "charges_of_unlike_sites_e": {"V1": 0.88, "V2": 1.08, "Rh1": -0.59, "Rh2": -1.13, "Rh3": -0.58}, "mean_basin_volumes_Å3": {"V": 9.8, "Ni": 12.0, "Rh": 15.8}}, "structure": {"cell": {"a": 3.733, "b": 3.754, "c": 7.182}, "sites": [["V", "1a", 0, 0, 0], ["V", "2s", 0.5, 0, 0.2521], ["Ni", "2r", 0, 0.5, 0.2511], ["Rh", "1c", 0, 0, 0.5], ["Rh", "1f", 0.5, 0.5, 0], ["Rh", "1h", 0.5, 0.5, 0.5]], "relaxed_in": "r²SCAN", "starting_structure": "a calculated one from the Alexandria database"}, "ground_state": {"method": "r²SCAN", "program": "our DFT code", "energy_above_hull_meV_per_atom": 49, "magnetic_order": "antiferromagnetic"}, "notes_on_the_results": {"notes": ["The remaining notes are on the crystal's structure and ground state.", "DFT often gives a metal weak moments that the real one lacks, so this one's may not be real."]}, "run_times": {"this_property": ["Our DFT code, r²SCAN single point with Bader charges (16 atoms, 450 k-points, spin-polarised): 2.0 min on 16 vCPUs (AMD EPYC)."]}}